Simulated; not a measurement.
{"formula": "Y5IrTe4", "space_group": "I4/mmm", "property": "optical response and colour of a metal", "method": {"name": "r²SCAN+rVV10", "program": "dft", "known_error": "In our tests on 21 metals, its reflectance near 633 nm missed the measured one by 4 percentage points in the median, but by 19 to 28 in copper, TiN and AuAl₂, and in an earlier test by 38 in VN."}, "notes": ["The spectrum is that of independent particles, without local fields or spin–orbit coupling. The free electrons' damping isn't calculated, but taken as 0.1 eV. The transitions between bands are smeared by 0.1 eV, and their lifetimes, which would smooth peaks and dips, are left out.", "A reflectance is a flat surface's at normal incidence, and the colour is that of its mirror reflection in daylight. They and ε are means over polarisations. The film is free-standing and has that mean ε, and the sunlight is AM1.5G. The sphere is far smaller than the wavelength, and a value for a range is a mean over photon energy. The dip is the lowest clear local minimum from 390 to 750 nm, and its place is only rough.", "The lowest plasmon is taken as the first energy at which ε₁ rises through zero with an ε₂ under 2, or under 5 if that zero is sharp. The strongest peak of energy loss can lie far higher. Over 8 eV ε₁ often grazes zero, so the plasmon can be many eV wide, and another zero could have counted. Its energy hasn't been tested against measurement."], "structure": {"cell": {"a": 4.244, "c": 31.032}, "sites": [["Y", "2a", 0, 0, 0], ["Y", "4e", 0, 0, 0.2101], ["Y", "4e", 0, 0, 0.4175], ["Ir", "2b", 0, 0, 0.5], ["Te", "4e", 0, 0, 0.1048], ["Te", "4e", 0, 0, 0.3094]], "relaxed_in": "r²SCAN+rVV10", "starting_structure": "a calculated one from the Alexandria database"}, "values": {"unscreened_plasma_energy_of_free_electrons_eV": 3.21, "least_unscreened_plasma_energy_over_polarisations_eV": 0.94, "polarisation_of_plasmon_and_onset": "across c", "lowest_plasmon_eV": 15.35, "interband_onset_eV": null, "reflectance_percent": {"450 nm": 33, "550 nm": 29, "633 nm": 22, "650 nm": 21}, "permittivity_at_633_nm": {"ε1": 6.8, "ε2": 3.8}, "dip_in_reflectance": {"wavelength_nm": 680, "reflectance_percent": 20}, "interband_ε2": {"0.5 eV": 24, "0.75 eV": 16, "1 eV": 12, "1.25 eV": 6.0, "1.5 eV": 3.5, "2 eV": 3.7, "3 eV": 9.2, "5 eV": 10}, "colour_CIELAB": {"L*": 59, "a*": -4, "b*": -8, "C*": 9}, "sunlight_absorbed_by_an_opaque_piece_percent": 61, "daylight_through_a_10_nm_film_percent": 55, "width_of_hyperbolic_range_eV": 0.27, "absorption_of_a_small_sphere_in_water_um2_per_um3": {"400 to 700 nm": 9.2, "700 to 1350 nm": 14}, "mean_interband_ε2_from_800_to_2500_nm": 12}, "ground_state": {"method": "r²SCAN+rVV10", "program": "dft", "energy_above_hull_meV_per_atom": 94, "magnetic_order": "none"}, "notes_on_the_results": {"notes": ["The free electrons' plasma energy is 3.21 eV (3.9 across c and 0.9 along c). The plasmon is given for light polarised across c, where the crystal conducts best. That polarisation's ε₁ first rises through zero at 1.66 eV, but with an ε₂ of 2.8 that is too damped to count as a plasmon. With such a loss a zero counts only if its width is under a fifth of its energy, and this one's width is 0.38 eV. The lowest zero that is sharp, or has little loss, is the plasmon at 15.35 eV.", "Up to 8 eV, the mean ε₂ of the transitions between bands has local peaks of 25 at 0.5 eV and 11 at 4.4 eV. For light polarised across c, the ε₂ of the transitions between bands is already over 1 at 0.3 eV, the lowest energy that is looked at, so no onset is given. A clear window, in which it stays under 1 just above the plasmon, is looked for only where the plasmon lies under 5 eV.", "At 633 nm, by axis, ε is 3.8 + 2.4i across c and 13 + 6.5i along c. Depending on the polarisation, it reflects 15% across c and 35% along c, a contrast of 21 points by the unrounded values.", "Between 0.5 and 5 eV, a small sphere of it in water absorbs with its most prominent peak at 1.50 eV, where its cross-section for each volume is 29 μm² per μm³ and ε is −2.7 + 3.7i for the polarisation that absorbs most. By 5 eV that cross-section has risen further, to 38. The sphere's plasmon needs ε₁ near −3.5 and a small ε₂.", "From 1.14 eV to 1.41 eV the crystal is hyperbolic: ε₁ is negative for one polarisation and positive for another, and in both larger in size than ε₂. The loss matters least at 1.28 eV, where ε is −7.9 + 6.3i across c and 9.3 + 5.6i along c. Its lower end is set by the negative ε₁, and just beyond it ε is −12 + 12i across c. Its upper end is set by the negative ε₁, and just beyond it ε is −4.3 + 4.4i across c."]}, "run_times": {"this_property": ["r²SCAN+rVV10 single point with independent-particle optics (10 atoms, 200 k-points, 177 bands, k·p interpolation between the k-points): 93 s on 4 vCPUs (AMD EPYC)."]}}